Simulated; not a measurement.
{"formula": "MgMoO4·H2O", "space_group": "P-1", "property": "point defect", "of": {"defect": "N on O's site", "site": ["O", "2i", 0.4085, 0.0295, 0.2173]}, "method": {"name": "r²SCAN supercell at one k-point, searched from several starting structures in PBEsol, relaxed in VASP, given its energies by single points in our DFT code, corrected for its size, and set against HSE06's band edges", "program": "VASP 6.6.1 for the supercells' structures, with our DFT code for their energies, our DFT code for the band edges and the permittivity, and pydefect 0.10.1 for the correction", "known_error": "Twenty-four acceptors' levels were 0.26 eV from measured ones on average, and mostly too deep; formation energies were 0.5 eV off for Schottky and Frenkel pairs, nearly all in halides, and a like calculation of neutral oxygen vacancies was 0.8 eV off. All those tests but the oxygen vacancies' had VASP's energies for the supercells, and not our DFT code's. The cells weren't relaxed again in our DFT code, which would usually change the energies only slightly."}, "notes": ["H₂, N₂ and O₂ are taken as no richer than at 1000 K and 1 bar, and all else is at 0 K.", "Only the nearest neighbours are listed, so longer bonds may be left out. In such a compound of Mo, HSE06's gap may be too wide as well as too narrow, and the levels' depths err with it. The edges' error also passes into the formation energies of charged states, and of those with a shallow or localised carrier.", "The remaining notes are on the crystal's structure and ground state.", "In a wide-gap oxide of Ti, V, Nb, Ta, Mo or W, the gap in r²SCAN is typically 0 to 15% below the measured edge of absorption, by our tests."], "structure": {"cell": {"a": 5.656, "b": 5.832, "c": 6.889, "alpha": 100.8, "beta": 95.12, "gamma": 106.34}, "sites": [["Mg", "2i", 0.1405, 0.2092, 0.1937], ["Mo", "2i", 0.2449, 0.3787, 0.7489], ["O", "2i", 0.1202, 0.1386, 0.8758], ["O", "2i", 0.1428, 0.2687, 0.4944], ["O", "2i", 0.1425, 0.6342, 0.8303], ["O", "2i", 0.4085, 0.0295, 0.2173], ["O", "2i", 0.4243, 0.5292, 0.2066], ["H", "2i", 0.3691, 0.8525, 0.1895], ["H", "2i", 0.424, 0.9057, 0.8126]], "relaxed_in": "r²SCAN", "starting_structure": "a measured one from the Crystallography Open Database"}, "values": {"host_band_gap_eV": 5.69, "stable_charges": [1, -1], "transition_levels": [{"charges": "+1/-1", "above_valence_band_eV": 2.86, "below_conduction_band_eV": 2.83}], "formation_energy_with_fermi_level_at_valence_band_top_eV": {"+1": null, "0": 4.21, "-1": 6.5}, "formation_energy_with_fermi_level_in_mid_gap_eV": 3.62, "growth_for_these_energies": {"favours_the_defect": "most", "chemical_potentials_from_elements_at_0_K_eV": {"N": -1.03, "O": -1.81}, "in_equilibrium_with": ["H₂ gas at 1000 K and 1 bar", "N₂ gas at 1000 K and 1 bar", "solid MgMoO₄ from the Materials Project"]}}, "ground_state": {"method": "r²SCAN", "program": "our DFT code", "energy_above_hull_meV_per_atom": 0, "magnetic_order": "none"}, "notes_on_the_results": {"notes": ["Charges from +1 to −1 were calculated, in a supercell of 90 atoms whose images lie 9.8 Å apart. There, at one mean-value k-point, away from Γ, VASP relaxed twelve defect structures with PBEsol, and then, with r²SCAN, the best at each charge that the defect held. A relaxation stops, often at its first step in the second functional, once it is predicted to gain under 4 meV more in the first or 8 meV in the second, and that gain is counted. One that runs out of steps may have up to 50 meV left. The size correction (after Kumagai and Oba) uses a static permittivity of 5.4 to 7.4 by axis. Of three sites it is on the one that is lowest at a charge of −1, by 0.41 and 0.56 eV in PBEsol. Its other charges were started only there, and on another site its levels may differ. Of the five sites that O has, only three were calculated.", "Aligned by the mean electrostatic potential, HSE06's valence-band top lies 0.74 eV below r²SCAN's, and its conduction-band bottom 0.38 eV above r²SCAN's, whose gap is 4.57 eV with the supercell's settings. Unless it is said below, a deep level stays put while those edges move, so its depth changes by that edge's shift.", "The formation energies and levels are from single points in our DFT code with r²SCAN, at the same k-point, on the structures that VASP relaxed: the perfect cell's and the defect's at charges of +1, 0 and −1. The elements' energies are our DFT code's too, as the chemical potentials are. The structures, the spins and the orbitals that decide which states count are VASP's. So are r²SCAN's own gap and band edges above.", "The level (+1/−1) takes more than one electron at once (negative U), and there the charge 0 lies 0.57 eV higher.", "At a charge of −1, it has 3 H at 1.02 to 1.05 Å, where O had 2 H at 0.97 Å, and lies 0.3 Å off the site, and one H atom has moved 1.5 Å towards the defect's site. At a charge of +1, it has 2 H at 1.03 Å, where O had 2 H at 0.97 Å, and lies 1.6 Å off the site, and one H atom has moved 2.5 Å off its site.", "With two or more holes, this defect may have a lower structure than the search found, since the atoms around it can then bond or move in more ways than were tried. So the values that this is likeliest to change aren't given, and the others are for the structures that were found."]}, "run_times": {"this_property": ["Our DFT code, r²SCAN single point (18 atoms, 48 k-points): 9 s on 4 vCPUs (AMD EPYC).", "Our DFT code, HSE06 single point with band energies (18 atoms, 30 k-points, bands at 4 k-points): 66 s on 16 vCPUs (AMD EPYC).", "Our DFT code, r²SCAN single point with band energies (18 atoms, 100 k-points, bands at 4 k-points): 9 s on 16 vCPUs (AMD EPYC).", "Our DFT code, r²SCAN DFPT Γ-point phonons, permittivity and Born charges with their ground state (18 atoms, 48 k-points, further k-points of its own for the field's response): 34 s on 16 vCPUs (AMD EPYC).", "pydefect, finite-size charge corrections, 11 runs: 2 to 3 s each on 4 vCPUs (AMD EPYC), summing to 23 s.", "Our DFT code, r²SCAN single point, 4 runs (90 atoms, 1 k-point): from 21 s to 54 s (both of those: charged cell) on 4 vCPUs (Intel Xeon), summing to 2.4 min.", "Its runs, timed or not, include those on the perfect crystal, and any on an element, but not those behind its hull of competing phases."]}}